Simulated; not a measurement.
{"formula": "YNi3AlB", "space_group": "P6/mmm", "property": "orbital make-up of the electronic states", "method": {"name": "r²SCAN, with Löwdin's projections of the states", "program": "our DFT code", "known_error": "In our tests on 61 crystals, our DFT code and VASP agreed within 0.05 eV on a centre and 1 point on a share nine times in ten, but another choice of orbitals often changes a share by 10 to 60% of itself, and typically moves a centre by 0.1 eV, or by 0.3 for an early metal's d and 0.7 for a metal's p."}, "notes": ["Our DFT code projects the states on free atoms' orbitals, made orthogonal by Löwdin's method, and our own script averages over energy, so counts and shares are approximate.", "A shell's centre is the mean energy of the middle 80% of its filled states, over all its element's atoms, and its marks are the means around their 10% and 90% points. Its count includes its share of the bonds, so a formally empty shell has one too.", "Energies are from the Fermi level, and states are counted down to −12 eV, or −17 for Y 4d, Al 3p and B 2p. A shell may have gaps between its marks, so its centre is a mean and needn't be a level. Weight in a distant band can pull a mark far out, and the centre too.", "Densities of states are of both spins, and are converged to about 5%, except beside narrow peaks and in dips. Those at the Fermi level are averaged over about 0.1 eV, so beside a steep edge they take in its tail.", "The rest of the states lies in shells that aren't named, such as most elements' outer s, or in no orbital, as between the atoms. Most metals' empty p shells aren't projected on, so their neighbours' counts and shares take in part of that weight.", "The d shell of Y is wide enough to take in part of the neighbours' states, so its weight in the filled states and at the Fermi level can be too high."], "values": {"filled_shells": {"Y 4d": {"electrons_per_atom": 2.2, "centre_eV": -2.88, "lower_mark_eV": -6.9, "upper_mark_eV": -0.5}, "Ni 3d": {"electrons_per_atom": 8.8, "centre_eV": -2.55, "lower_mark_eV": -4.3, "upper_mark_eV": -1.4}, "Al 3p": {"electrons_per_atom": 2.4, "centre_eV": -3.54, "lower_mark_eV": -6.9, "upper_mark_eV": -0.9}, "B 2p": {"electrons_per_atom": 2.7, "centre_eV": -4.46, "lower_mark_eV": -6.6, "upper_mark_eV": -1.4}}, "states_at_the_fermi_level_per_eV_per_atom": 0.63, "mean_states_per_eV_per_atom_in_ranges_from_the_fermi_level": {"−1.5 to 0 eV": 0.48, "−0.3 to 0 eV": 0.55, "0 to 0.3 eV": 0.56, "0 to 1.5 eV": 0.51}, "shares_at_the_fermi_level_percent": {"Ni 3d": 52, "Y 4d": 17, "B 2p": 9, "Al 3p": 8, "the rest": 14}, "states_at_the_fermi_level_per_eV_per_atom_of_its_element": {"Y 4d": 0.66, "Ni 3d": 0.65, "Al 3p": 0.31, "B 2p": 0.33}}, "structure": {"cell": {"a": 5.182, "c": 6.643}, "sites": [["Y", "1a", 0, 0, 0], ["Y", "1b", 0, 0, 0.5], ["Ni", "6i", 0.5, 0, 0.2965], ["Al", "2c", "1/3", "2/3", 0], ["B", "2d", "1/3", "2/3", 0.5]], "relaxed_in": "r²SCAN", "starting_structure": "a calculated one, made by putting other elements into a structure from the Materials Project or the Crystallography Open Database and relaxing it with the learned potential PET-OMat"}, "ground_state": {"method": "r²SCAN", "program": "our DFT code", "energy_above_hull_meV_per_atom": 0, "magnetic_order": "none"}, "notes_on_the_results": {"notes": ["Within 1.5 eV of the Fermi level the density of states, per eV and atom and averaged over about 0.1 eV, is highest (1.23) at the lower end of that range. Within 1.5 eV of the Fermi level it is lowest (0.15) at the upper end of that range."]}, "run_times": {"this_property": ["Our DFT code, r²SCAN single point with density of states (12 atoms, 384 k-points, 2,250-point k-mesh for the density of states): 16 s on 16 vCPUs (AMD EPYC)."]}}